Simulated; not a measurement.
{"material": "amorphous SiO₂/largely crystalline HfO₂ with an oxide layer of 50% Eu and 50% Rb", "family": "dipole layers between amorphous silica and largely crystalline hafnia", "design": {"dopant": "Eu", "codopant": "Rb", "share": 50}, "added_cations_1e14_per_cm2": {"Eu": 3.63, "Rb": 3.63}, "method": "Learned potentials made this structure. NEP89 quenched the two films, and PET-MAD relaxed them, and then, with every mass set to 25 u, melted the middle of the stack at 5000 K, held it at 3200 K for 4.5 ps, cooled it to 1400 K in 9 ps and then to 100 K, and relaxed it. r²SCAN in VASP at 420 eV (PAW, Γ point, dipole correction) then relaxed it for up to 12 steps, towards 0.12 eV/Å. Atoms tagged 0 stayed where the potentials put them, and those tagged 2 moved as one body. A threshold shift is the vacuum step of a blank, which is the same stack with a layer of HfO₂, less this stack's. The learned potential is poor for open 4f shells, so it melted Y in place of Eu, and only the DFT relaxation tells the two apart. There Eu is trivalent, with its 4f electrons held in the core, so their levels are left out of the gap. Our DFT code has no PAW file of Eu, Gd or Yb with 4f in the core, so VASP calculated these cells. The undoped ones are our DFT code's.", "check_against_measurements": "This method missed its check: for six elements, differences between mean shifts were 0.32 V off, where 0.25 was allowed and predicting no change gives 0.44. That supports a large change's direction, and not its size. The other quantities are unchecked. No measured shift was compared for Eu. No measured shift was compared for Rb.", "limits": "There is no silicon channel, gate metal or fixed charge, and the layer was put at the interface by hand. The potentials have no explicit long-range electrostatics. PET-MAD's energies favour large dipoles more than r²SCAN's do, so it probably exaggerates differences between layers. The slab's free faces can set its gap. The melt's height is fixed by an assumed volume for each oxide, which the added thickness mostly repeats.", "note": "This is one small glass. Its step scatters from glass to glass by 0.6 to 1.2 V, depending on the layer, so only the mean of many is a prediction. A state's shares are of its weight inside VASP's PAW spheres, and another division would give other shares.", "zero_of_the_shifts": "The blank only adds HfO₂ to HfO₂, which should shift nothing, yet its vacuum step lies 0.26 ± 0.05 V from that of the stack with no layer, for an unknown cause. So the zero of these shifts is unsure by about that much, and those from the blank were mostly more negative than the measured ones.", "threshold_shift_of_all_cells_V": {"mean": -1.35, "standard_error": 0.097, "cells": 124, "mean_from_the_stack_with_no_layer": -1.085}, "r2SCAN": {"vacuum_step_hafnia_less_silica_eV": -1.338, "slab_gap_eV": 4.129, "highest_filled_state_shares": {"Si": 0.0, "O": 0.87, "Hf": 0.07, "Rb": 0.0, "Eu": 0.05}, "lowest_empty_state_shares": {"Si": 0.0, "O": 0.16, "Hf": 0.79, "Rb": 0.01, "Eu": 0.04}, "threshold_shift_V": -0.262, "largest_force_left_eV_per_angstrom": 0.093, "dopants": {"Eu": {"effective_coordination_number": 5.35, "oxygen_bond_angstrom": 2.297, "share_of_its_oxygens_on_Si": 0.42, "share_of_its_oxygens_on_Hf": 0.74}, "Rb": {"effective_coordination_number": 5.56, "oxygen_bond_angstrom": 2.948, "share_of_its_oxygens_on_Si": 0.63, "share_of_its_oxygens_on_Hf": 0.42}}, "Si_O_Si_bridges": 43, "oxygens_on_one_Si": 10, "O_O_bonds": 0}, "structure_from_the_learned_potentials": {"cell_angstrom": [10.5, 10.5, 29.0], "elements": "Si Si Si Si O Si O O O O O O O O Si O Si O O O O Si Si O Si O Si Si O Si O Si O O Si O O Si Si O Si O O O Si O Si O O O O O O O O Si O O O Si O O O O O O Si O O O Si O O O O Hf Hf Hf O O Hf O Hf O Hf O O Hf O O Hf Hf O O Hf Hf O O Hf Hf O O O O Hf O O Hf O Hf O O Hf O O O O O O O Hf O O O O Hf Hf O O O O O Hf Hf O O O O O O O O Hf Hf O O Rb O Eu O O O Rb O O Eu Rb Rb Eu Eu", "tags": "1011010101001010100110011001000000101001000111001101111100101101010111101222222221111221111221211111112211122121212122121112112122111222121222221111111111111111", "positions_angstrom": [[8.636, 9.373, 15.782], [0.029, 0.477, 6.055], [3.394, 1.148, 13.889], [1.268, 1.078, 9.622], [0.359, 4.674, 5.416], [9.615, 2.815, 10.915], [9.82, 3.483, 7.438], [9.034, 1.769, 11.951], [0.684, 6.24, 7.626], [3.943, 9.628, 10.456], [0.181, 1.954, 5.404], [3.672, 9.9, 7.708], [10.272, 7.562, 9.889], [10.15, 7.222, 5.427], [5.179, 3.514, 9.253], [7.643, 7.976, 5.505], [10.32, 6.191, 8.979], [6.54, 6.491, 7.303], [8.519, 3.264, 5.135], [5.942, 10.304, 8.804], [1.802, 8.614, 11.47], [5.299, 6.483, 8.315], [2.772, 0.63, 7.106], [4.871, 4.579, 12.761], [6.875, 0.693, 9.794], [7.267, 3.893, 7.358], [9.726, 9.904, 8.576], [3.769, 3.741, 12.015], [4.418, 3.445, 7.807], [9.18, 8.419, 5.932], [9.658, 9.838, 5.256], [4.358, 3.107, 6.236], [4.987, 6.878, 5.224], [2.139, 1.494, 8.334], [0.87, 5.056, 11.49], [1.559, 10.446, 6.264], [2.268, 1.422, 15.079], [0.732, 6.16, 5.996], [6.57, 6.749, 5.715], [5.066, 7.875, 9.077], [3.713, 6.039, 5.887], [9.44, 8.628, 7.551], [3.912, 6.239, 7.491], [6.273, 2.252, 9.417], [4.611, 9.443, 8.981], [7.649, 8.383, 14.94], [8.556, 4.02, 8.312], [9.779, 0.637, 7.5], [8.74, 0.261, 14.868], [9.728, 8.881, 12.125], [2.232, 6.563, 5.494], [0.295, 2.275, 9.964], [5.57, 5.162, 9.308], [6.68, 0.365, 11.347], [8.544, 3.361, 9.8], [0.294, 7.948, 11.425], [7.074, 5.351, 5.064], [8.817, 5.601, 8.636], [10.173, 4.027, 11.887], [9.993, 3.36, 5.827], [0.736, 5.198, 9.888], [3.398, 2.406, 12.892], [3.708, 4.437, 5.539], [0.592, 10.081, 9.4], [3.584, 1.677, 6.148], [2.339, 4.596, 11.939], [7.146, 3.866, 5.733], [4.136, 3.299, 10.479], [2.092, 0.824, 10.972], [8.422, 10.498, 9.473], [2.73, 9.95, 11.483], [5.812, 2.971, 5.503], [4.692, 6.664, 15.536], [0.712, 6.632, 23.883], [7.716, 6.631, 23.876], [4.215, 0.012, 22.405], [5.965, 2.677, 23.506], [7.715, 0.014, 22.407], [5.965, 4.148, 22.113], [9.467, 6.676, 21.92], [9.464, 2.677, 23.512], [7.803, 0.439, 20.18], [2.492, 0.831, 19.794], [2.092, 3.758, 17.332], [9.64, 1.49, 19.744], [5.966, 6.675, 21.92], [9.466, 4.148, 22.121], [5.883, 6.035, 19.764], [2.809, 8.809, 16.571], [3.645, 2.647, 19.658], [8.558, 1.562, 16.614], [7.716, 5.262, 22.402], [7.711, 3.825, 23.933], [10.018, 8.66, 16.166], [0.715, 5.264, 22.408], [3.969, 7.431, 17.293], [6.078, 3.856, 19.031], [5.618, 0.953, 18.169], [1.228, 2.13, 16.678], [2.286, 4.181, 19.294], [6.14, 6.042, 17.743], [4.013, 5.307, 20.305], [2.462, 1.428, 21.923], [2.464, 9.4, 22.122], [6.573, 7.012, 15.96], [0.921, 5.444, 20.266], [2.446, 0.811, 17.761], [0.713, 0.015, 22.408], [5.967, 1.425, 21.922], [5.559, 2.049, 19.779], [2.461, 6.679, 21.924], [7.129, 2.846, 16.276], [4.215, 5.263, 22.404], [2.536, 9.174, 19.298], [4.217, 6.629, 23.878], [4.715, 7.686, 19.308], [9.464, 9.399, 22.116], [4.216, 3.822, 23.931], [7.678, 7.688, 19.423], [5.966, 9.397, 22.116], [9.299, 6.548, 19.661], [2.62, 6.225, 18.268], [7.741, 5.311, 20.366], [0.714, 1.382, 23.883], [5.558, 8.734, 17.018], [7.543, 4.339, 17.593], [2.465, 2.676, 23.508], [9.161, 5.451, 18.042], [7.713, 9.073, 23.933], [0.712, 9.074, 23.934], [0.601, 0.119, 20.286], [10.303, 0.844, 17.754], [2.286, 7.322, 19.92], [2.464, 7.927, 23.51], [4.216, 9.072, 23.932], [0.715, 3.825, 23.936], [3.164, 10.252, 13.017], [7.715, 1.382, 23.882], [4.374, 0.264, 20.353], [4.214, 1.38, 23.877], [2.465, 4.149, 22.119], [9.464, 1.428, 21.926], [5.965, 7.925, 23.506], [9.464, 7.926, 23.506], [4.754, 0.956, 14.729], [7.594, 5.392, 15.718], [10.452, 5.87, 15.515], [0.527, 6.497, 12.189], [4.276, 0.084, 16.622], [0.378, 7.787, 19.25], [8.543, 2.624, 18.468], [0.976, 2.602, 19.606], [4.474, 3.877, 15.533], [7.952, 10.047, 17.135], [10.02, 2.708, 15.879], [0.905, 9.343, 17.736], [4.3, 7.172, 12.539], [7.402, 3.621, 13.482], [6.516, 9.433, 18.981], [8.355, 10.405, 12.619]]}, "structure_after_r2SCAN": {"cell_angstrom": [10.5, 10.5, 29.0], "elements": "Si Si Si Si O Si O O O O O O O O Si O Si O O O O Si Si O Si O Si Si O Si O Si O O Si O O Si Si O Si O O O Si O Si O O O O O O O O Si O O O Si O O O O O O Si O O O Si O O O O Hf Hf Hf O O Hf O Hf O Hf O O Hf O O Hf Hf O O Hf Hf O O Hf Hf O O O O Hf O O Hf O Hf O O Hf O O O O O O O Hf O O O O Hf Hf O O O O O Hf Hf O O O O O O O O Hf Hf O O Rb O Eu O O O Rb O O Eu Rb Rb Eu Eu", "tags": "1011010101001010100110011001000000101001000111001101111100101101010111101222222221111221111221211111112211122121212122121112112122111222121222221111111111111111", "positions_angstrom": [[8.956, 9.328, 15.604], [0.029, 0.477, 6.055], [3.625, 1.091, 13.769], [1.269, 1.063, 9.619], [0.359, 4.674, 5.416], [9.612, 2.783, 10.904], [9.82, 3.483, 7.438], [8.989, 1.741, 11.91], [0.684, 6.24, 7.626], [3.94, 9.642, 10.403], [0.181, 1.954, 5.404], [3.672, 9.9, 7.708], [10.314, 7.525, 9.871], [10.15, 7.222, 5.427], [5.196, 3.516, 9.234], [7.643, 7.976, 5.505], [10.334, 6.156, 8.976], [6.54, 6.491, 7.303], [8.519, 3.264, 5.135], [5.956, 10.31, 8.744], [1.812, 8.605, 11.443], [5.299, 6.483, 8.315], [2.772, 0.63, 7.106], [4.93, 4.57, 12.675], [6.866, 0.692, 9.762], [7.267, 3.893, 7.358], [9.726, 9.904, 8.576], [3.81, 3.719, 11.969], [4.418, 3.445, 7.807], [9.18, 8.419, 5.932], [9.658, 9.838, 5.256], [4.358, 3.107, 6.236], [4.987, 6.878, 5.224], [2.139, 1.494, 8.334], [0.902, 5.002, 11.467], [1.559, 10.446, 6.264], [2.661, 1.313, 15.091], [0.732, 6.16, 5.996], [6.57, 6.749, 5.715], [5.083, 7.881, 9.064], [3.713, 6.039, 5.887], [9.44, 8.628, 7.551], [3.912, 6.239, 7.491], [6.294, 2.261, 9.393], [4.632, 9.443, 8.952], [7.892, 8.453, 14.704], [8.556, 4.02, 8.312], [9.779, 0.637, 7.5], [9.141, 0.234, 14.74], [9.723, 8.803, 12.08], [2.232, 6.563, 5.494], [0.275, 2.245, 9.941], [5.587, 5.16, 9.296], [6.607, 0.344, 11.294], [8.549, 3.378, 9.807], [0.324, 7.907, 11.402], [7.074, 5.351, 5.064], [8.817, 5.601, 8.636], [10.21, 3.976, 11.885], [9.993, 3.36, 5.827], [0.745, 5.141, 9.868], [3.485, 2.372, 12.825], [3.708, 4.437, 5.539], [0.601, 10.065, 9.382], [3.584, 1.677, 6.148], [2.365, 4.55, 11.939], [7.146, 3.866, 5.733], [4.127, 3.29, 10.428], [2.073, 0.811, 10.98], [8.425, 10.494, 9.475], [2.745, 9.935, 11.444], [5.812, 2.971, 5.503], [5.13, 6.543, 15.33], [1.166, 6.537, 23.621], [8.169, 6.537, 23.614], [4.669, -0.082, 22.144], [6.418, 2.583, 23.244], [8.168, -0.08, 22.145], [6.418, 4.053, 21.851], [9.92, 6.582, 21.658], [9.917, 2.582, 23.251], [8.264, 0.331, 19.964], [2.962, 0.678, 19.561], [2.668, 3.693, 17.096], [10.043, 1.369, 19.489], [6.42, 6.581, 21.658], [9.919, 4.054, 21.86], [6.332, 5.905, 19.523], [3.204, 8.644, 16.309], [4.082, 2.522, 19.429], [8.971, 1.509, 16.415], [8.169, 5.168, 22.141], [8.164, 3.73, 23.671], [10.277, 8.496, 15.953], [1.169, 5.17, 22.147], [4.382, 7.309, 17.062], [6.485, 3.798, 18.779], [6.038, 0.931, 17.916], [1.628, 2.085, 16.703], [2.769, 4.094, 19.047], [6.617, 5.972, 17.522], [4.453, 5.188, 20.059], [2.915, 1.334, 21.662], [2.917, 9.306, 21.86], [6.994, 6.959, 15.748], [1.386, 5.301, 20.031], [2.842, 0.644, 17.578], [1.166, -0.08, 22.147], [6.42, 1.33, 21.661], [6.0, 1.996, 19.517], [2.914, 6.584, 21.663], [7.579, 2.822, 16.049], [4.668, 5.169, 22.142], [2.997, 9.05, 19.065], [4.67, 6.535, 23.617], [5.103, 7.523, 19.089], [9.917, 9.305, 21.855], [4.669, 3.728, 23.67], [8.115, 7.57, 19.217], [6.419, 9.302, 21.854], [9.737, 6.451, 19.437], [3.034, 6.115, 18.028], [8.193, 5.19, 20.114], [1.168, 1.288, 23.622], [5.947, 8.61, 16.818], [8.002, 4.29, 17.369], [2.918, 2.582, 23.247], [9.636, 5.357, 17.825], [8.167, 8.979, 23.672], [1.165, 8.98, 23.672], [1.065, 0.057, 20.057], [10.635, 0.702, 17.576], [2.754, 7.208, 19.686], [2.917, 7.833, 23.248], [4.669, 8.977, 23.671], [1.168, 3.73, 23.674], [3.252, 10.202, 12.956], [8.168, 1.288, 23.621], [4.858, 0.135, 20.093], [4.667, 1.286, 23.616], [2.918, 4.055, 21.858], [9.918, 1.333, 21.664], [6.419, 7.831, 23.244], [9.917, 7.832, 23.244], [5.097, 0.864, 14.399], [8.072, 5.388, 15.515], [10.912, 5.677, 15.322], [0.59, 6.456, 12.157], [4.671, -0.003, 16.358], [0.827, 7.669, 19.082], [8.927, 2.554, 18.295], [1.424, 2.487, 19.112], [4.898, 3.731, 15.403], [8.292, 9.993, 16.961], [10.478, 2.666, 15.812], [1.284, 9.197, 17.483], [4.183, 7.135, 12.628], [7.534, 3.8, 13.241], [6.846, 9.327, 18.848], [8.297, 10.318, 12.598]]}, "run_times": ["melt and quench of 2 cells with the learned potential PET-MAD, 64 runs (160 atoms): 1,997 to 6,272 s each on 4 vCPUs (AMD EPYC, Intel Xeon).", "r²SCAN relaxation in VASP, 124 runs (160 atoms): 859 to 5,820 s each on 16 vCPUs (AMD EPYC, Intel Xeon).", "HSE06 single point in VASP, 4 runs (160 atoms): 1,174 to 1,704 s each on 16 vCPUs (AMD EPYC).", "r²SCAN relaxation in VASP, with no result as it passed its time limit: 24,004 s on 16 vCPUs (AMD EPYC)."]}